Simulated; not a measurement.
{"formula": "Sc2IrPd", "space_group": "P4/mmm", "property": "relaxed structure and formation energy", "method": {"name": "r²SCAN", "program": "our DFT code", "known_error": "On alloys and other crystals with few anions or none in our tests, it missed measured formation enthalpies by 0.05 eV per atom and volumes by 1.5% on average. Its competing phases and elements may have used any of our builds. Put on one zero, their energies agreed within 0.13 meV per atom in nine of ten, but about one magnetic run in fifty ended in another state."}, "notes": ["A learned potential took the relaxation's first steps, and DFT finished it. No distortion of lower symmetry was looked for, except any that an order of spins or orbitals brings, so the crystal may be unstable against one.", "The values with spin–orbit coupling rest on a further run, with no atom moved. All the others leave it out. In our tests on six compounds, our DFT code and VASP differed by 0.01 eV per atom on average in the coupling's effect on the formation energy.", "The hull is built from a list of measured and predicted phases of these elements, in the same method. Most of those were relaxed by a learned potential and then loosely by DFT, which in a few left the potential's cell as it was.", "In our tests the cohesive energies of 22 transition metals missed by 0.4 eV per atom on average, and a compound carries its elements' errors in proportion.", "The states at the Fermi level are averaged over about 0.1 eV.", "The formation energy is relative to hcp Sc (ferromagnetic in r²SCAN, unlike the real metal; the moments lower that metal by about 40 meV per Sc atom), fcc Ir and fcc Pd (ferromagnetic in r²SCAN, unlike the real metal; the moments lower that metal by about 10 meV per Pd atom)."], "values": {"formation_energy_eV_per_atom": -1.029, "energy_above_hull_meV_per_atom": 12, "cohesive_energy_eV_per_atom": 5.85, "band_gap_eV": 0.0, "states_at_fermi_level_per_eV_per_atom": 0.4, "unenhanced_sommerfeld_coefficient_mJ_per_K2_per_mol_of_atoms": 0.94, "density_g_per_cm3": 9.41, "volume_Å3_per_atom": 17.14, "magnetic_order": "none", "formation_energy_with_spin_orbit_eV_per_atom": -1.017, "band_gap_with_spin_orbit_eV": 0.0, "states_at_fermi_level_with_spin_orbit_per_eV_per_atom": 0.41, "dimensions_of_bonding": 3, "is_polar": false, "nearest_neighbours_Å": {"Sc–Ir": 2.81, "Sc–Pd": 2.81}, "neighbours": {"Sc": "4 Ir at 2.81 Å, 4 Pd at 2.81 Å and 6 Sc (2 at 3.19 and 4 at 3.28 Å)", "Ir": "8 Sc at 2.81 Å, 2 Ir at 3.19 Å and 4 Pd at 3.28 Å", "Pd": "8 Sc at 2.81 Å, 2 Pd at 3.19 Å and 4 Ir at 3.28 Å"}, "lowest_mixture_of_other_formulas": [{"formula": "Sc3Ir2Pd", "space_group": "P4/mmm", "share_of_atoms": 0.667, "formation_energy_eV_per_atom": -1.06, "structure_is_from": "Alexandria"}, {"formula": "Sc6IrPd5", "space_group": "Cmmm", "share_of_atoms": 0.333, "formation_energy_eV_per_atom": -0.952, "structure_is_from": "Alexandria"}], "energy_above_that_mixture_meV_per_atom": -5}, "structure": {"cell": {"a": 4.635, "c": 3.192}, "sites": [["Sc", "2e", 0, 0.5, 0.5], ["Ir", "1a", 0, 0, 0], ["Pd", "1c", 0.5, 0.5, 0]], "relaxed_in": "r²SCAN", "before_relaxation": {"source": "a calculated one from the Open Quantum Materials Database", "space_group": "P4/mmm", "cell": {"a": 4.655, "c": 3.208}, "sites": [["Sc", "2e", 0, 0.5, 0.5], ["Ir", "1a", 0, 0, 0], ["Pd", "1c", 0.5, 0.5, 0]]}}, "notes_on_the_results": {"notes": ["The crystal lies 12 meV per atom above another structure of this formula, one from the Materials Project in space group Fm-3m. That structure has a formation energy of −1.041 eV per atom and 17.1 Å³ per atom, and is listed with 4 atoms in its primitive cell. On its own mesh of k-points, that structure's gap is zero in r²SCAN.", "No lower state came from starting with parallel or opposed spins."]}, "run_times": {"relaxation_and_ground_state": ["The learned potential PET-MAD, first guess at the structure, which DFT may not use (4 atoms): 13 s on 4 vCPUs (AMD EPYC).", "Our DFT code, r²SCAN single point, 11 runs: from 5 s (4 atoms, 448 k-points, light settings) to 20 s (8 atoms, 256 k-points, spin-polarised, light settings) on 4 vCPUs (AMD EPYC), summing to 1.9 min.", "Our DFT code, r²SCAN relaxation (4 atoms, 512 k-points, 4 steps): 10 s on 4 vCPUs (AMD EPYC).", "Our DFT code, r²SCAN relaxation (4 atoms, 2,940 k-points, 4 steps): 9 s on 16 vCPUs (AMD EPYC).", "Our DFT code, r²SCAN single point with band energies (4 atoms, 648 k-points, bands at 282 k-points): 12 s on 4 vCPUs (AMD EPYC).", "Our DFT code, r²SCAN single point with density of states (4 atoms, 2,000 k-points): 15 s on 4 vCPUs (AMD EPYC).", "Our DFT code, r²SCAN+SOC single point with density of states (4 atoms, 2,000 k-points): 13 s on 16 vCPUs (AMD EPYC).", "Together these used 17 vCPU-minutes."]}}